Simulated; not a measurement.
{"formula": "CaRh6Sb4", "space_group": "P-6m2", "property": "plasma frequency and Fermi velocity", "method": {"name": "r²SCAN", "program": "The DFT code and BoltzTraP2 26.3.1", "known_error": "In our tests on 28 metals, its plasma frequencies missed the measured ones by 13% in the median and were mostly too high, most of all in the magnets Fe and FeSn, at 1.7 and 2.6 times the measured."}, "notes": ["BoltzTraP2 interpolated the bands from 228 irreducible k-points. The sums over the Fermi surface are at 300 K, without spin–orbit coupling. The plasma frequency is Drude's, unscreened. All electrons are taken to have one mean free path λ, which isn't calculated. Correlations that make electrons heavier are left out."], "structure": {"cell": {"a": 7.601, "c": 3.982}, "sites": [["Ca", "1a", 0, 0, 0], ["Rh", "3j", 0.5356, 0.4644, 0], ["Rh", "3k", 0.2019, 0.7981, 0.5], ["Sb", "1c", "1/3", "2/3", 0], ["Sb", "3k", 0.8111, 0.1889, 0.5]], "relaxed_in": "r²SCAN", "starting_structure": "a calculated one, made by putting other elements into a structure from the Materials Project or the Crystallography Open Database and relaxing it with the learned potential PET-OMat"}, "values": {"plasma_frequency_eV": 3.06, "rms_fermi_velocity_1e5_m_per_s": 3.77, "resistivity_times_mean_free_path_1e-16_ohm_m2": 21.2, "lowest_plasma_frequency_eV": 2.99, "highest_plasma_frequency_eV": 3.19, "resistivity_times_mean_free_path_along_best_axis_1e-16_ohm_m2": 18.9, "resistivity_times_mean_free_path_along_worst_axis_1e-16_ohm_m2": 22.6}, "ground_state": {"method": "r²SCAN", "program": "dft", "energy_above_hull_meV_per_atom": 0, "magnetic_order": "none"}, "notes_on_the_results": {"notes": ["The plasma frequency is 2.99 eV in the ab plane and 3.19 along c, with a root mean square of 3.06. On their own k-mesh, these sums have 0.46 states per eV and atom at the Fermi level.", "The resistivity times λ is 22.6 × 10⁻¹⁶ Ω m² in the ab plane and 18.9 along c, with a harmonic mean of 21.2."]}, "run_times": {"this_property": ["r²SCAN single point with band energies (11 atoms, 250 k-points, bands at 49 k-points): 22 s on 4 vCPUs (AMD EPYC).", "r²SCAN single point with band energies, 4 runs (11 atoms, 250 k-points): from 14 s (bands at 108 k-points) to 41 s (bands at 320 k-points) on 16 vCPUs (AMD EPYC), summing to 1.9 min.", "BoltzTraP2, band interpolation and Boltzmann transport, 3 runs (11 atoms, 5 bands): from 2 s (49 irreducible k-points) to 4 s (228 irreducible k-points) on 4 vCPUs (AMD EPYC), summing to 9 s.", "Together these used 32 vCPU-minutes."]}}